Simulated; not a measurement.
{"material": "amorphous B₆₂N₂₄H₁₄ at 2.915 g/cm³", "family": "covalent amorphous films", "design": {"base": "B", "second": "H", "second_percent": 14, "third": "N", "third_percent": 24, "fourth": null, "fourth_percent": 0, "packing": 104}, "nominal_atomic_percent": {"B": 62.0, "H": 14.0, "N": 24.0}, "method": "One cell of this glass, which learned potentials quenched from the melt and DFT then relaxed. One cell's values scatter about the glass's. Springs hindered gas molecules from forming while it was hot, and where there is Si they also hinder any O from bonding to C or H. The density is an input. So fast a quench leaves far more dangling bonds than a real film has, and the composition may really crystallise or unmix. VASP then calculated the cells in r²SCAN+rVV10 at one k-point, without spin. A cell counts as relaxed if no force is over 0.15 eV/Å. A learned potential proposes how the ions follow a strain or a field, and directions in which it slides are pinned. That can leave one cell's modulus a fifth too high. The moduli are Voigt's averages, an upper bound. Neighbours are counted within 0.4 Å of the sum of their covalent radii but not across four-membered rings, and their means are over the atoms other than hydrogen. The mean bond length averages each kind of bond's median, and leaves out bonds to hydrogen. The formation energy is from the elements' crystals and molecules, whose runs had their own cutoff and k-meshes, with no correction. The electrons' responses are plain r²SCAN's. The spectrum is of independent electrons on a finer mesh, with the empty bands raised by HSE06's shift. The index is at 633 nm, from ε∞ in a finite field, with that spectrum's dispersion. A defect's absorption can pull a cell's index below √ε∞.", "check_against_measurements": {"summary": "Against measurements on deposited films, at their measured densities, this method's mean error, and its root-mean-square error in a change, were: Young's modulus 15% high and 31% (9 cases, and 4 with no value); index 31% high and 76% (10 cases, and 7 with no value); dielectric constant κ 4% low and 23% (13 cases, and 1 with no value). Over amorphous materials of all sorts, they were 1% high and 2% for 50 bond lengths, and 1% high and 13% for 53 coordination numbers. The index did no better than predicting no change. No formation energy or thermal conductivity was compared.", "properties": {"Young's modulus": {"bar": "missed, with an error in a change of 31%, against a bar of 22% and 143% for predicting no change", "least_change_taken_as_resolved": "37%"}, "dielectric constant κ": {"bar": "missed, with an error in a change of 23%, against a bar of 15% and 40% for predicting no change", "least_change_taken_as_resolved": "27%"}, "mean bond length": {"bar": "missed, with an error in a change of 2.7% among films, against a bar of 2% and 22% for predicting no change", "least_change_taken_as_resolved": "4%"}, "mean coordination number": {"bar": "missed, with an error in a change of 13% (15% among films), against a bar of 10% and 69% for predicting no change", "least_change_taken_as_resolved": "17%"}}, "failed": {"refractive index": "an error in a change of 76%, against a bar of 3.5% and 18% for predicting no change"}}, "atoms_in_the_cell": {"B": 69, "H": 16, "N": 27}, "density_g_per_cm3": 2.915, "youngs_modulus_gpa": 514.023, "mean_coordination": 4.865, "mean_bond_length_angstrom": 1.642, "formation_energy_ev_per_atom": -0.204, "pressure_gpa": 28.088, "bulk_modulus_gpa": 301.283, "shear_modulus_gpa": 211.419, "hse06_gap_between_levels_at_gamma_ev": 1.239, "failures": ["It gave no response to a field. Its ε∞ was very uneven or far too large, as a level in the gap can make it, and is left out."], "structure_from_the_learned_potential": {"cubic_cell_side_angstrom": 8.66, "positions_angstrom": {"B": [[5.551, 6.829, 3.675], [7.906, 1.019, 7.414], [7.899, 5.641, 2.83], [1.657, 1.417, 3.9], [2.174, 2.585, 1.405], [5.6, 5.218, 1.553], [4.305, 2.251, 5.085], [8.16, 4.058, 7.496], [6.364, 1.468, 3.023], [3.742, 3.892, 5.028], [5.185, 3.521, 1.417], [1.503, 2.308, 6.252], [6.284, 2.966, 0.258], [5.511, 0.474, 0.499], [1.103, 6.003, 3.868], [7.085, 1.08, 5.872], [6.993, 1.488, 0.265], [8.532, 3.215, 2.546], [0.45, 1.952, 1.652], [2.925, 1.086, 5.351], [3.411, 1.438, 3.769], [0.903, 4.8, 0.831], [0.317, 0.439, 4.228], [4.176, 0.984, 1.524], [2.614, 4.021, 3.804], [4.632, 5.293, 5.196], [6.581, 3.838, 6.329], [5.383, 0.012, 3.264], [0.092, 1.445, 0.084], [3.418, 6.132, 2.817], [1.958, 3.777, 5.371], [3.608, 1.628, 8.079], [1.011, 7.655, 5.916], [8.27, 8.052, 3.256], [7.381, 2.702, 5.24], [5.504, 2.912, 2.917], [2.72, 4.046, 8.12], [6.186, 6.639, 5.856], [5.823, 2.311, 5.895], [4.656, 6.78, 7.316], [3.286, 6.977, 5.228], [2.525, 2.61, 2.961], [6.294, 5.097, 5.377], [3.165, 2.801, 6.162], [7.89, 5.786, 5.496], [0.801, 0.526, 2.671], [6.665, 6.901, 8.619], [5.368, 3.129, 7.41], [7.156, 2.77, 3.54], [1.473, 5.126, 6.166], [7.399, 8.314, 4.913], [0.248, 2.56, 7.486], [8.419, 3.651, 4.208], [0.241, 8.412, 8.068], [1.257, 3.066, 3.927], [5.762, 1.894, 1.494], [4.041, 3.026, 3.617], [6.469, 4.307, 7.931], [6.053, 1.414, 7.345], [3.085, 8.008, 2.108], [4.147, 7.292, 0.94], [7.592, 4.412, 0.469], [3.68, 8.574, 7.327], [2.092, 6.587, 8.102], [0.676, 7.157, 1.4], [6.178, 7.563, 2.238], [1.229, 0.766, 5.497], [8.603, 1.784, 6.012], [1.558, 0.898, 0.811]], "H": [[7.837, 7.484, 6.673], [7.319, 8.232, 2.451], [3.589, 5.218, 0.985], [0.098, 5.982, 7.358], [7.654, 8.41, 0.855], [4.068, 3.567, 1.104], [3.258, 5.48, 6.795], [1.522, 2.345, 7.572], [5.801, 0.983, 4.062], [6.254, 4.808, 4.254], [8.4, 1.104, 2.246], [4.585, 8.519, 5.512], [2.72, 0.732, 7.544], [1.908, 4.99, 2.205], [6.369, 3.786, 3.28], [2.72, 7.217, 2.961]], "N": [[3.004, 1.496, 0.739], [2.232, 5.264, 3.117], [3.586, 7.289, 8.201], [8.11, 7.593, 0.442], [1.389, 6.134, 0.676], [4.195, 6.361, 4.026], [6.059, 7.635, 4.753], [0.225, 6.784, 2.809], [6.407, 6.08, 2.637], [8.383, 4.526, 1.776], [8.186, 7.312, 5.737], [1.269, 7.636, 7.378], [2.351, 5.242, 7.387], [8.459, 5.172, 4.199], [6.476, 5.438, 0.294], [5.683, 7.707, 0.877], [4.074, 6.189, 6.205], [0.046, 5.229, 6.67], [1.786, 6.578, 5.147], [3.75, 3.046, 7.539], [4.823, 0.751, 7.839], [1.63, 8.367, 1.701], [1.924, 3.772, 0.575], [3.964, 0.382, 2.903], [3.59, 8.455, 5.789], [4.177, 5.843, 1.523], [6.037, 7.043, 7.259]]}}, "structure_relaxed_by_dft": {"cubic_cell_side_angstrom": 8.66, "positions_angstrom": {"B": [[5.565, 6.762, 3.65], [7.903, 1.073, 7.395], [7.918, 5.605, 2.823], [1.704, 1.344, 3.887], [2.12, 2.587, 1.411], [5.613, 5.199, 1.511], [4.284, 2.236, 5.091], [8.255, 4.115, 7.547], [6.354, 1.435, 3.024], [3.748, 3.889, 5.035], [5.218, 3.534, 1.399], [1.5, 2.381, 6.185], [6.334, 3.001, 0.256], [5.584, 0.502, 0.517], [1.12, 5.949, 3.841], [7.048, 1.083, 5.852], [7.033, 1.495, 0.272], [8.414, 3.168, 2.481], [0.44, 1.9, 1.666], [2.876, 1.113, 5.361], [3.404, 1.424, 3.761], [0.808, 4.764, 0.704], [0.338, 0.285, 4.313], [4.208, 1.072, 1.622], [2.586, 3.996, 3.821], [4.7, 5.224, 5.225], [6.548, 3.889, 6.307], [5.425, 8.604, 3.393], [0.171, 1.413, 0.026], [3.422, 6.062, 2.783], [2.046, 3.826, 5.402], [3.64, 1.664, 8.125], [0.97, 7.607, 5.841], [8.269, 8.0, 3.245], [7.307, 2.718, 5.232], [5.457, 2.9, 2.913], [2.736, 4.028, 8.137], [5.819, 6.675, 5.888], [5.789, 2.313, 5.907], [4.645, 6.829, 7.388], [3.313, 6.98, 5.193], [2.456, 2.59, 2.998], [6.343, 5.187, 5.4], [3.166, 2.794, 6.198], [7.903, 5.743, 5.471], [0.85, 0.451, 2.697], [6.671, 6.941, 8.616], [5.398, 3.154, 7.426], [7.097, 2.779, 3.552], [1.537, 5.175, 6.157], [7.338, 8.284, 4.933], [0.259, 2.594, 7.458], [8.384, 3.613, 4.212], [0.284, 8.413, 8.025], [1.258, 2.977, 4.14], [5.813, 1.896, 1.513], [4.014, 3.017, 3.627], [6.528, 4.332, 7.9], [6.042, 1.479, 7.352], [3.092, 7.992, 2.126], [4.136, 7.285, 0.969], [7.62, 4.434, 0.483], [3.661, 8.609, 7.352], [2.119, 6.598, 8.079], [0.691, 7.127, 1.355], [6.213, 7.538, 2.24], [1.168, 0.872, 5.454], [8.553, 1.844, 5.999], [1.599, 0.884, 0.816]], "H": [[7.78, 7.372, 6.646], [7.319, 8.209, 2.459], [3.584, 5.211, 0.937], [0.122, 6.022, 7.324], [7.701, 8.436, 0.86], [4.095, 3.525, 1.087], [3.349, 5.375, 6.865], [1.482, 2.36, 7.571], [5.679, 1.141, 4.024], [6.237, 4.856, 4.285], [8.408, 1.025, 2.33], [4.527, 8.596, 5.504], [2.717, 0.803, 7.518], [1.882, 4.941, 2.168], [6.282, 3.765, 3.394], [2.709, 7.196, 2.955]], "N": [[3.034, 1.496, 0.784], [2.22, 5.226, 3.074], [3.559, 7.336, 8.226], [8.129, 7.626, 0.409], [1.369, 6.111, 0.608], [4.195, 6.338, 3.972], [5.969, 7.699, 4.699], [0.234, 6.752, 2.768], [6.422, 6.052, 2.619], [8.394, 4.501, 1.803], [8.141, 7.257, 5.706], [1.292, 7.673, 7.289], [2.475, 5.265, 7.375], [8.483, 5.138, 4.185], [6.511, 5.479, 0.271], [5.677, 7.737, 0.912], [4.237, 6.329, 6.144], [0.112, 5.246, 6.666], [1.812, 6.534, 5.142], [3.762, 3.056, 7.572], [4.816, 0.769, 7.873], [1.646, 8.338, 1.68], [1.915, 3.759, 0.557], [3.991, 0.352, 2.906], [3.545, 8.485, 5.798], [4.176, 5.828, 1.483], [6.004, 7.136, 7.292]]}}, "run_times": ["melt and quenches on learned NEPs in LAMMPS, and an anneal on PET-MAD-S 1.6, 6 runs (108 to 114 atoms): 5,564 to 6,328 s each on 4 vCPUs (AMD EPYC).", "r²SCAN+rVV10 relaxation in VASP, 6 runs (108 to 114 atoms): 324 to 921 s each on 16 vCPUs (AMD EPYC, Intel Xeon).", "r²SCAN response to a field in VASP, with no result: 1,345 s on 16 vCPUs (Intel Xeon).", "r²SCAN+rVV10 elastic constants in VASP, 6 runs (108 to 114 atoms): 587 to 1,777 s each on 16 vCPUs (AMD EPYC, Intel Xeon).", "HSE06 levels in VASP, 4 runs (108 to 114 atoms): 43 to 75 s each on 16 vCPUs (AMD EPYC, Intel Xeon).", "r²SCAN optical spectrum in VASP, 4 runs (108 to 114 atoms): 154 to 330 s each on 16 vCPUs (AMD EPYC, Intel Xeon).", "r²SCAN response to a field in VASP, 3 runs (108 to 114 atoms): 593 to 1,158 s each on 16 vCPUs (AMD EPYC, Intel Xeon).", "r²SCAN+rVV10 force constants in VASP, 3 runs (108 to 114 atoms): 539 to 1,166 s each on 16 vCPUs (AMD EPYC).", "a step, with no result: 2,542 s on 16 vCPUs (AMD EPYC)."]}